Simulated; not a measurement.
{"formula": "LiPbSb", "space_group": "P4/nmm", "property": "electric field gradients and quadrupole couplings", "method": {"name": "r²SCAN+rVV10", "program": "dft", "known_error": "In our tests on 74 crystals, 83 quadrupole couplings of various elements lay typically 10% from the measured ones, and within 25% four times in five, though small ones can be far off."}, "notes": ["The gradients are for atoms at rest. Vzz is the tensor's principal value of largest size. A coupling is the size of eQVzz/h, for the isotope's tabulated quadrupole moment Q (Stone, IAEA, INDC(NDS)-0833, 2021).", "Spin–orbit coupling is left out, which can move the gradients at and beside Pb and Sb. In our tests it moved some heavy elements' by next to nothing, and Bi's in Bi₂Se₃ by over half.", "We haven't compared a gradient at Pb with measurement, so the known error doesn't cover it.", "The remaining notes are on the crystal's structure and ground state.", "Without spin–orbit coupling, the gap in r²SCAN+rVV10 of a compound of Pb, Bi or Po can be far wider than the real one, as it is in PbTe and Bi₂Te₃.", "With spin–orbit coupling a gap in r²SCAN+rVV10 is usually too narrow, so it needn't be nearer the real one than the gap without."], "structure": {"origin_choice": 2, "cell": {"a": 4.684, "c": 6.969}, "sites": [["Li", "2a", 0.75, 0.25, 0], ["Pb", "2c", 0.25, 0.25, 0.3248], ["Sb", "2c", 0.25, 0.25, 0.76]], "relaxed_in": "r²SCAN+rVV10", "starting_structure": "a calculated one from the Open Quantum Materials Database"}, "values": {"sites": {"Li": {"Vzz_1e21_V_per_m2": -0.006, "asymmetry": 0.0, "isotope": "7Li", "quadrupole_coupling_size_MHz": 0.0061, "highest_NQR_line_MHz": 0.0031}, "Pb": {"Vzz_1e21_V_per_m2": -15.4, "asymmetry": 0.0}, "Sb": {"Vzz_1e21_V_per_m2": 4.84, "asymmetry": 0.0, "Vzz_axis": "along c (towards a neighbouring Pb)", "isotope": "121Sb", "quadrupole_coupling_size_MHz": 63.5, "highest_NQR_line_MHz": 19.1}}}, "ground_state": {"method": "r²SCAN+rVV10", "program": "dft", "energy_above_hull_meV_per_atom": 0, "magnetic_order": "none"}, "notes_on_the_results": {"notes": ["By Löwdin's projections, Sb's p orbital along the axis of Vzz holds 1.26 electrons, and the two across it 1.33 each on average. These counts move charge from anions to cations, so they compare only between sites with like neighbours, and to about 0.03 electron. In our tests an imbalance of under 0.2 electron followed the gradient poorly."]}, "run_times": {"this_property": ["r²SCAN+rVV10 single point with electric field gradients (6 atoms, 256 k-points): 5 s on 4 vCPUs (AMD EPYC).", "r²SCAN+rVV10 single point (6 atoms, 256 k-points): 17 s on 4 vCPUs (Intel Xeon).", "Together these used 88 vCPU-seconds."]}}